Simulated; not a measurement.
{"formula": "Co3ZnGa2", "space_group": "P4/mmm", "property": "surface energy and work function", "of": {"face": "(1 0 0)", "termination": "half a plane of ZnGa2, with 3 Co at 1.48 Å beneath it as cut"}, "method": {"name": "r²SCAN on a slab", "program": "dft", "known_error": "In our r²SCAN tests on four faces of Fe and Ni, work functions were 0.25 to 1.0 eV too low, and Fe's mean surface energy matched measurement; other magnets' are untested."}, "notes": ["The slab was started in the crystal's magnetic order, and no other was tried at the face.", "The surface stress is rough: in our test on one face of a metal, it went from 0.8 to 1.9 N/m with the mesh and the thickness.", "The moments are sizes, for each element's outermost atoms, however deep those lie. Each is within a sphere whose radius is about 0.4 of its atom's shortest bond, so a change in that bond at the face changes the value by that alone.", "The cut leaves half of one plane on each side, and a face that ends in a whole plane can have very different values.", "The cut breaks 33.6 Co–Ga (2.45 to 2.49 Å), 16.8 Co–Zn (2.50 Å), 12.6 Ga–Ga (2.82 to 2.86 Å) and 4.2 Zn–Zn (2.82 Å) bonds per nm², for the two new faces together.", "The slab is bare and stoichiometric. A learned potential (PET-OMat) chose its cut and starting positions, from which r²SCAN relaxed it. A reconstruction may have been missed, and no other thickness was tried.", "The remaining notes are on the crystal's structure and ground state.", "r²SCAN puts the magnetic metals Cr, Fe and Co too low in energy beside many of their compounds, so one that has been made can seem unstable, most of all where that element is among its competing phases.", "r²SCAN can give a metal moments that are too large, or that the real one lacks, and can choose the wrong order."], "caution": "The crystal's structure or ground state is in some doubt; see the notes after the results.", "structure": {"cell": {"a": 2.885, "c": 8.445}, "sites": [["Co", "1a", 0, 0, 0], ["Co", "2g", 0, 0, 0.3293], ["Zn", "1d", 0.5, 0.5, 0.5], ["Ga", "2h", 0.5, 0.5, 0.1691]], "relaxed_in": "r²SCAN", "starting_structure": "a calculated one from the Alexandria database", "slab": {"atoms": 48, "thickness_A": 11.8, "surface_cell": {"a": 5.63, "b": 8.9, "gamma": 108.4}}}, "values": {"surface_energy_J_per_m2": 2.18, "work_function_eV": 4.29, "tensile_surface_stress_averaged_over_directions_N_per_m": 2.1, "outer_atoms_move_out_from_slab_middle_A": {"Zn": -0.08, "Ga": -0.14}, "moment_within_spheres_of_topmost_atoms_μB": {"Co": {"least": 1, "greatest": 1.7}}, "their_moment_within_spheres_in_the_crystal_μB": {"Co": 0.98}}, "ground_state": {"method": "r²SCAN", "program": "dft", "energy_above_hull_meV_per_atom": 33, "magnetic_order": "antiferromagnetic"}, "notes_on_the_results": {"notes": ["Another cut of this face gives 2.05 J/m², as the mean of its two sides.", "The remaining notes are on the crystal's structure and ground state.", "In its magnetic order, a distortion strains the crystal by up to 2.4%, which is averaged out in the structure that is given."]}, "run_times": {"this_property": ["The learned potential PET-OMat, first guess at the structure, which DFT may not use (12 atoms): 16 s on 4 vCPUs (Intel Xeon).", "The learned potential PET-OMat, screening and relaxations of candidate slabs, 3 runs (at most 96 atoms): from 46 s (1 face) to 2.4 min (11 faces) on 16 vCPUs, summing to 4.0 min.", "r²SCAN relaxation in a fixed cell, 5 runs (spin-polarised, cell with vacuum): from 58 s (24 atoms, 91 k-points, 5 steps) to 11 min (48 atoms, 49 k-points, 7 steps) on 16 vCPUs, summing to 22 min.", "r²SCAN single point, 9 runs (spin-polarised): from 30 s (12 atoms, 2,200 k-points) to 4.5 min (72 atoms, 49 k-points, cell with vacuum) on 16 vCPUs (AMD EPYC), summing to 19 min.", "Together these used 12 vCPU-hours.", "These runs were for 5 cuts of its faces together."]}}